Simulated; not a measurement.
{"formula": "Y2Ge2O7", "space_group": "P4_32_12", "property": "phonon spectrum", "method": {"name": "harmonic phonons by finite displacements in r²SCAN", "program": "The DFT code for the forces and phonopy 4.13 for the interpolation, with our own scripts for the force constants and sums", "known_error": "In our tests of r²SCAN on insulators without moments, the highest optical frequency at Γ, without any longitudinal shift, was typically 1.3% from the measured one (91 crystals) and the entropy at 298 K 1.2% (62), with nine in ten within about 6 and 4%, but one soft polar mode was 30% too low."}, "notes": ["The force constants are from frozen waves at 6 distinct wavevectors, on a superlattice that is at least 13 Å across.", "The LO–TO splitting is from Born charges and ε∞ found by perturbation theory with r²SCAN.", "The optical frequencies at Γ are without the shift of the longitudinal modes.", "The sums over the modes are given whether or not the crystal survives to each temperature, and leave out anharmonicity and thermal expansion.", "An instability between the calculated wavevectors could be missed, as could a weak one to a uniform strain.", "The Debye temperature is that of a Debye spectrum with the same mean frequency, and can lie far from the usual one, which rests on the sound waves.", "The dispersion's lines are in the reciprocal axes of the conventional cell, and run from Γ up to the wave that doubles the primitive cell. A point with * is interpolated, which is least sure for the lowest branches, and can make a real mode imaginary. At ζ = 0 the longitudinal modes have their shift for that direction. Only the lowest and the highest modes are listed, and … stands for the rest.", "The remaining notes are on the crystal's structure and ground state.", "A real form can lie above another if it is made at high pressure or temperature. DFT can also misrank two forms, as r²SCAN puts rutile above anatase, and hcp Co above bcc.", "The gap in r²SCAN is typically 20 to 30% too narrow, by our tests."], "structure": {"cell": {"a": 6.814, "c": 12.411}, "sites": [["Y", "8b", 0.1243, 0.3527, 0.385], ["Ge", "8b", 0.0993, 0.1527, 0.8696], ["O", "4a", 0.196, 0.196, 0], ["O", "8b", 0.0313, 0.077, 0.6264], ["O", "8b", 0.0627, 0.6619, 0.3214], ["O", "8b", 0.143, 0.3151, 0.205]], "relaxed_in": "r²SCAN", "starting_structure": "a measured one from the Crystallography Open Database"}, "values": {"has_imaginary_modes": false, "highest_frequency_cm-1": 896, "optical_frequencies_at_gamma_cm-1": [65, 66, 77, 79, 90, 90, 106, 106, 106, 125, 125, 129, 130, 130, 138, 138, 138, 140, 144, 148, 148, 151, 156, 156, 156, 164, 164, 165, 173, 185, 185, 190, 191, 191, 206, 207, 207, 212, 212, 212, 214, 215, 217, 236, 236, 237, 243, 252, 252, 257, 260, 266, 266, 268, 268, 268, 268, 281, 281, 288, 289, 300, 300, 302, 303, 306, 318, 318, 324, 348, 348, 351, 357, 360, 375, 379, 382, 384, 384, 397, 397, 419, 421, 421, 428, 437, 443, 444, 448, 448, 448, 471, 471, 474, 478, 478, 501, 518, 526, 526, 531, 668, 676, 676, 676, 699, 703, 703, 703, 740, 756, 765, 765, 777, 787, 797, 797, 803, 803, 821, 823, 825, 841, 842, 842, 869, 875, 887, 887], "highest_longitudinal_frequency_at_gamma_cm-1": 896, "frequencies_at_zone_boundary_cm-1": {"Z": [38, 38, 39, 39, 89, 89, 93, 93, 96, 96, 102, 102, 117, 117, 127, 127, 128, 128, 134, 134, 141, 141, 142, 142, 145, 145, 161, 161, 174, 174, 181, 181, 181, 181, 188, 188, 194, 194, 212, 212, 216, 216, 217, 217, 223, 223, 234, 234, 248, 248, 252, 252, 260, 260, 260, 260, 264, 264, 269, 269, 286, 286, 293, 293, 296, 296, 302, 302, 310, 310, 323, 323, 351, 351, 351, 351, 372, 372, 386, 386, 387, 387, 404, 404, 419, 419, 431, 431, 444, 444, 447, 447, 447, 447, 469, 469, 494, 494, 503, 503, 525, 525, 528, 528, 670, 670, 677, 677, 698, 698, 716, 716, 748, 748, 774, 774, 788, 788, 797, 797, 811, 811, 816, 816, 835, 835, 843, 843, 879, 879, 894, 894], "X": [66, 66, 72, 72, 85, 85, 96, 96, 115, 115, 119, 119, 123, 123, 127, 127, 137, 137, 149, 149, 150, 150, 153, 153, 165, 165, 167, 167, 170, 170, 180, 180, 187, 187, 190, 190, 199, 199, 204, 204, 209, 209, 217, 217, 224, 224, 229, 229, 237, 237, 243, 243, 253, 253, 260, 260, 263, 263, 274, 274, 283, 283, 286, 286, 301, 301, 309, 309, 322, 322, 332, 332, 338, 338, 345, 345, 373, 373, 374, 374, 393, 393, 403, 403, 420, 420, 423, 423, 429, 429, 443, 443, 456, 456, 467, 467, 469, 469, 492, 492, 530, 530, 540, 540, 673, 673, 698, 698, 704, 704, 727, 727, 755, 755, 765, 765, 784, 784, 798, 798, 802, 802, 820, 820, 833, 833, 863, 863, 874, 874, 886, 886], "R": [71, 71, 87, 87, 92, 92, 93, 93, 106, 106, 112, 112, 123, 123, 125, 125, 134, 134, 145, 145, 154, 154, 155, 155, 163, 163, 167, 167, 168, 168, 178, 178, 181, 181, 197, 197, 199, 199, 205, 205, 210, 210, 221, 221, 223, 223, 228, 228, 238, 238, 242, 242, 256, 256, 256, 256, 264, 264, 272, 272, 285, 285, 286, 286, 300, 300, 309, 309, 324, 324, 330, 330, 336, 336, 344, 344, 371, 371, 382, 382, 395, 395, 397, 397, 422, 422, 423, 423, 434, 434, 437, 437, 457, 457, 462, 462, 476, 476, 491, 491, 531, 531, 538, 538, 673, 673, 698, 698, 705, 705, 728, 728, 756, 756, 760, 760, 788, 788, 797, 797, 805, 805, 816, 816, 837, 837, 856, 856, 878, 878, 886, 886], "M": [79, 79, 86, 86, 107, 107, 116, 116, 126, 126, 126, 126, 136, 136, 137, 137, 138, 138, 147, 147, 149, 149, 154, 154, 165, 165, 165, 165, 181, 181, 186, 186, 188, 188, 194, 194, 205, 205, 213, 213, 218, 218, 224, 224, 226, 226, 227, 227, 228, 228, 237, 237, 254, 254, 260, 260, 263, 263, 265, 265, 278, 278, 281, 281, 291, 291, 313, 313, 323, 323, 323, 323, 340, 340, 352, 352, 373, 373, 385, 385, 385, 385, 396, 396, 416, 416, 422, 422, 431, 431, 436, 436, 444, 444, 453, 453, 474, 474, 503, 503, 524, 524, 547, 547, 690, 690, 691, 691, 713, 713, 732, 732, 750, 750, 760, 760, 798, 798, 798, 798, 814, 814, 815, 815, 835, 835, 850, 850, 874, 874, 884, 884], "A": [93, 93, 93, 93, 112, 112, 112, 112, 119, 119, 119, 119, 132, 132, 132, 132, 144, 144, 144, 144, 152, 152, 152, 152, 168, 168, 168, 168, 176, 176, 176, 176, 195, 195, 195, 195, 209, 209, 209, 209, 219, 219, 219, 219, 228, 228, 228, 228, 242, 242, 242, 242, 251, 251, 251, 251, 262, 262, 262, 262, 279, 279, 279, 279, 303, 303, 303, 303, 325, 325, 325, 325, 342, 342, 342, 342, 382, 382, 382, 382, 390, 390, 390, 390, 419, 419, 419, 419, 436, 436, 436, 436, 447, 447, 447, 447, 485, 485, 485, 485, 539, 539, 539, 539, 691, 691, 691, 691, 722, 722, 722, 722, 754, 754, 754, 754, 800, 800, 800, 800, 812, 812, 812, 812, 844, 844, 844, 844, 879, 879, 879, 879]}, "dispersion_cm-1": {"(ζ, 0, 0)": {"ζ = 0": [0, 0, 0, 65, 66, 77, 79, 90, 91, 106, 106, 106, 125, 125, 129, 130, 131, 138, 138, "…", 869, 875, 878, 887, 890], "ζ = 1/4*": [33, 40, 73, 78, 84, 84, 87, 96, 102, 102, 110, 117, 123, 123, 128, "…", 871, 873, 875, 886, 888], "ζ = 1/2": [66, 66, 72, 72, 85, 85, 96, 96, 115, 115, 119, 119, 123, 123, 127, 127, 137, 137, 149, 149, 150, 150, 153, 153, 165, 165, 167, 167, 170, 170, "…", 820, 820, 833, 833, 863, 863, 874, 874, 886, 886]}, "(ζ, ζ, 0)": {"ζ = 0": [0, 0, 0, 65, 66, 77, 79, 90, 91, 106, 106, 106, 125, 125, 129, 130, 131, 138, 138, "…", 869, 875, 878, 887, 890], "ζ = 1/4*": [46, 66, 82, 83, 93, 97, 101, 107, 108, 111, 117, 120, 127, 128, 130, "…", 867, 872, 875, 885, 887], "ζ = 1/2": [79, 79, 86, 86, 107, 107, 116, 116, 126, 126, 127, 127, 136, 136, 137, 137, 138, 138, 147, 147, 149, 149, 154, 154, 165, 165, 165, 165, 181, 181, 186, 186, "…", 815, 815, 835, 835, 850, 850, 874, 874, 884, 884]}, "(0, 0, ζ)": {"ζ = 0": [0, 0, 0, 65, 66, 77, 79, 90, 90, 106, 106, 106, 125, 125, 129, 131, 132, 138, 138, 138, 143, 144, "…", 841, 842, 842, 875, 887, 887, 896], "ζ = 1/4*": [19, 20, 49, 55, 56, 85, 87, 89, 93, 105, 105, 106, 125, 126, 126, "…", 844, 876, 883, 891, 896], "ζ = 1/2": [38, 38, 39, 39, 89, 89, 93, 93, 96, 96, 102, 102, 117, 117, 127, 127, 128, 128, 134, 134, 141, 141, 142, 142, 145, 145, 161, 161, 174, 174, "…", 816, 816, 835, 835, 843, 843, 879, 879, 894, 894]}}, "density_of_states": {"bin_width_cm-1": 50, "percent_of_modes": [0, 5, 12, 12, 11, 11, 7, 6, 7, 5, 3, 0, 0, 3, 3, 5, 5, 4]}, "mean_frequency_cm-1": 378, "mean_frequency_by_element_cm-1": {"Y": 193, "Ge": 302, "O": 453}, "debye_temperature_of_the_mean_frequency_K": 726, "widest_gap_cm-1": 121, "branch_groups": [{"branches": 104, "range_cm-1": [0, 547], "kinetic_energy_percent": {"O": 57, "Y": 23, "Ge": 20}}, {"branches": 28, "range_cm-1": [668, 896], "kinetic_energy_percent": {"O": 89, "Ge": 10}}], "zero_point_energy_meV_per_atom": 70.4, "vibrational_free_energy_meV_per_atom": {"50 K": 70, "100 K": 69, "200 K": 60, "298 K": 44, "600 K": -41, "1000 K": -208}, "vibrational_entropy_J_per_K_mol_atoms": {"50 K": 1.0, "100 K": 4.6, "200 K": 12.5, "298 K": 19.2, "600 K": 33.9, "1000 K": 45.9}, "isochoric_heat_capacity_J_per_K_mol_atoms": {"50 K": 2.7, "100 K": 8.0, "200 K": 14.9, "298 K": 18.6, "600 K": 22.8, "1000 K": 24.1}, "isochoric_specific_heat_at_298_K_J_per_g_K": 0.47, "mean_on_site_force_constant_N_per_m": {"Y": 239, "Ge": 578, "O": 250}, "rms_displacement_along_one_axis_at_298_K_Å": {"Y": 0.067, "Ge": 0.065, "O": 0.09}, "rms_displacement_along_one_axis_at_0_K_Å": {"Y": 0.035, "Ge": 0.035, "O": 0.058}, "rms_displacement_by_axis_at_298_K_Å": {"Y": {"c": 0.067, "perpendicular to c": 0.067}, "Ge": {"c": 0.069, "perpendicular to c": 0.062}, "O": {"c": 0.09, "perpendicular to c": 0.091}}}, "ground_state": {"method": "r²SCAN", "program": "dft", "energy_above_hull_meV_per_atom": 8, "magnetic_order": "none"}, "notes_on_the_results": {"notes": ["The zone's boundary is listed only where a wave doubles the cell. The softest mode there has 42% of its kinetic energy on Y, 33% on Ge and 25% on O, and moves the atoms mostly perpendicular to c.", "The remaining notes are on the crystal's structure and ground state.", "The crystal lies 8 meV per atom above another structure of this formula, one from the Materials Project in space group Fd-3m."]}, "run_times": {"this_property": ["r²SCAN single point (44 atoms, 32 k-points): 62 s on 4 vCPUs (AMD EPYC).", "r²SCAN single point, 151 runs: from 15 s (44 atoms, 32 k-points) to 63 s (88 atoms, 16 k-points) on 16 vCPUs, summing to 1.8 h.", "r²SCAN DFPT permittivity and Born charges with their ground state (44 atoms, 16 k-points, further k-points of its own for the field's response): 40 s on 16 vCPUs (AMD EPYC).", "phonopy, phonon spectrum and thermal properties from given force constants (44 atoms): 7 s on 4 vCPUs (AMD EPYC).", "phonopy, phonon density of states from given force constants (44 atoms): 3 s on 4 vCPUs (Intel Xeon).", "phonopy, phonon dispersion from given force constants (44 atoms): 3 s on 4 vCPUs (Intel Xeon).", "Together these used 29 vCPU-hours."]}}